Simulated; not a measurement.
{"formula": "Sr4MgFe2O6S2", "space_group": "P-4m2", "property": "magnetic ground state among collinear orders", "method": {"name": "r²SCAN", "program": "dft", "known_error": "On insulators without a U in our tests, it told rightly whether a magnet has a net moment or is an antiferromagnet in 124 of 135, missed measured ordered moments by 0.4 μB on average, and gave an order to 9 of 22 that really have none. Its competing phases and elements may have used any of our builds. Put on one zero, their energies agreed within 0.13 meV per atom in nine of ten, but about one magnetic run in fifty ended in another state."}, "notes": ["The moments are spins alone, and a site's is that within a sphere whose radius is about 0.4 of its atom's shortest bond.", "A label such as O3 counts that element's sites, in the structure's order."], "caution": "Some of these results are doubtful; see the notes after them.", "structure": {"cell": {"a": 3.877, "c": 16.111}, "sites": [["Sr", "2g", 0, 0.5, 0.192], ["Sr", "2g", 0, 0.5, 0.4141], ["Mg", "1a", 0, 0, 0], ["Fe", "2g", 0, 0.5, 0.6849], ["O", "2e", 0, 0, 0.2932], ["O", "2f", 0.5, 0.5, 0.2942], ["O", "2g", 0, 0.5, 0.567], ["S", "2g", 0, 0.5, 0.9037]], "relaxed_in": "r²SCAN", "starting_structure": "a calculated one from the Materials Project"}, "values": {"magnetic_order": "antiferromagnetic", "kind_of_order_is_decided_in_this_method": true, "net_moment_μB_per_formula_unit": 0.0, "site_moments_μB": {"Fe": [3.61, -3.61], "O3": [0.2, -0.2]}, "list_of_orders": [{"order": "the ground state's order (spins opposed in all of the Fe–Fe pairs at 3.90 Å, half at 6.56 Å and half at 10.45 Å)", "energy_meV_per_magnetic_atom": -259}, {"order": "spins opposed in half of the Fe–Fe pairs at 3.90 Å, half at 6.56 Å and half at 10.45 Å", "energy_meV_per_magnetic_atom": -138}, {"order": "spins opposed in none of the Fe–Fe pairs at 3.90 Å, all at 6.56 Å and all at 10.45 Å", "energy_meV_per_magnetic_atom": -1.9}, {"order": "spins opposed in none of the Fe–Fe pairs at 3.90 Å, all at 6.56 Å and none at 10.45 Å", "energy_meV_per_magnetic_atom": -1.9}, {"order": "parallel spins", "energy_meV_per_magnetic_atom": 0}]}, "ground_state": {"method": "r²SCAN", "program": "dft", "energy_above_hull_meV_per_atom": 84}, "notes_on_the_results": {"notes": ["By their coarse meshes of k-points, the list's energies can be several meV off.", "Learned potentials relaxed some other structures of this formula and put them higher, and DFT didn't calculate them, so one may still be lower.", "Spins are opposed in all of the Fe–Fe pairs at 3.88 Å and in none at 5.48 Å. The spins form alternating (110) layers, 2.7 Å apart. The pairs that O bridges at over 140° are Fe–O–Fe at 3.88 Å (159 to 160°), all opposed.", "This is the lowest state found from nine collinear starts. The list's distances and energies, per Fe, are from rougher runs with fewer k-points, on the structure relaxed from parallel spins. With the two compared states relaxed and with the full k-points, this state lies 262 meV per Fe below parallel spins. The list leaves out further states, from −0.1 up. In the list, the states at −1.9 and 0 are metals.", "Without a U, the gap in r²SCAN of a compound with moments on an open d shell can be several times too narrow."]}}